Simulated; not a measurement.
{"material": "amorphous In₃₂Zn₂₉Sn₂₈Zr₁₁ oxide", "family": "amorphous oxide semiconductors", "design": {"base": "In", "second": "Sn", "second_percent": 28, "third": "Zn", "third_percent": 29, "fourth": "Zr", "fourth_percent": 11}, "nominal_atomic_percent": {"In": 12.55, "O": 60.78, "Sn": 10.98, "Zn": 11.37, "Zr": 4.31}, "method": "One cell of this glass, which learned potentials quenched from the melt and DFT then relaxed. One cell's values scatter about the glass's. Springs kept the hot anions from pairing. So fast a quench leaves more disorder than a real glass has, and the composition may really crystallise or unmix. VASP then calculated the cells in r²SCAN+rVV10 at one k-point, without spin. A cell counts as relaxed if no force is over 0.15 eV/Å. A learned potential proposes how the ions follow a strain or a field, and directions in which it slides are pinned. That can leave one cell's modulus a fifth too high. The moduli are Voigt's averages, an upper bound. Neighbours are counted within 1.32 times the cation's usual distance to its three nearest anions, and their means are over the cations. The mean bond length averages each kind of bond's median. The formation energy is from the elements' crystals and molecules, whose runs had their own cutoff and k-meshes, with no correction. The electrons' responses are plain r²SCAN's. The spectrum is of independent electrons on a finer mesh, with the empty bands raised by HSE06's shift. Tauc's line is fitted where α is 30,000 to 200,000 per cm, and no gap is given where it ends well below the cells' lowest transitions. The index is at 633 nm, from ε∞ in a finite field, with that spectrum's dispersion.", "check_against_measurements": {"summary": "Against measurements on dense films and bulk glasses of oxides and oxynitrides, this method's mean error, and its root-mean-square error in a change, were: density 1% low and 5% (45 cases); Young's modulus 18% low and 21% (29 cases); index 1% high and 3% (34 cases); dielectric constant κ 3% low and 37% (76 cases); Tauc gap 13% low and 23% (31 cases, and 1 with no value). Over amorphous materials of all sorts, they were 1% high and 2% for 50 bond lengths, and 1% high and 13% for 53 coordination numbers. No formation energy or thermal conductivity was compared.", "properties": {"density": {"bar": "met", "least_change_taken_as_resolved": "12%"}, "Young's modulus": {"bar": "missed, with an error in a change of 21% (23% among films), against a bar of 11% and 64% for predicting no change", "least_change_taken_as_resolved": "26%"}, "refractive index": {"bar": "missed, with an error in a change of 4.1% among films, against a bar of 3.5% and 19% for predicting no change", "least_change_taken_as_resolved": "7%"}, "dielectric constant κ": {"bar": "missed, with an error in a change of 37% (45% among films), against a bar of 15% and 90% for predicting no change", "least_change_taken_as_resolved": "57%"}, "mean bond length": {"bar": "missed, with an error in a change of 2.7% among films, against a bar of 2% and 22% for predicting no change", "least_change_taken_as_resolved": "4%"}, "mean coordination number": {"bar": "missed, with an error in a change of 13% (15% among films), against a bar of 10% and 69% for predicting no change", "least_change_taken_as_resolved": "17%"}}}, "atoms_in_the_cell": {"In": 12, "O": 59, "Sn": 11, "Zn": 11, "Zr": 4}, "density_g_per_cm3": 6.245, "youngs_modulus_gpa": 106.462, "mean_coordination": 5.395, "mean_bond_length_angstrom": 2.079, "formation_energy_ev_per_atom": -1.95, "bulk_modulus_gpa": 103.085, "shear_modulus_gpa": 40.088, "failures": [], "structure_from_the_learned_potential": {"cubic_cell_side_angstrom": 10.794, "positions_angstrom": {"In": [[6.26, 9.48, 6.142], [4.787, 3.968, 10.751], [10.28, 5.969, 1.19], [8.268, 7.415, 3.834], [6.869, 1.687, 0.261], [6.87, 1.997, 5.186], [3.214, 7.138, 0.695], [9.734, 3.754, 6.228], [1.943, 3.839, 1.12], [9.086, 10.176, 1.102], [9.933, 5.832, 8.909], [4.633, 4.698, 6.205]], "O": [[5.364, 7.968, 1.108], [0.775, 5.733, 7.643], [2.423, 4.593, 5.972], [0.148, 3.591, 4.495], [8.72, 1.887, 6.187], [3.206, 4.273, 3.03], [3.864, 3.21, 7.567], [3.443, 5.853, 8.082], [10.285, 1.19, 9.893], [8.707, 4.591, 7.824], [3.079, 5.144, 10.727], [7.689, 9.052, 2.234], [9.863, 9.146, 10.268], [0.22, 4.456, 10.364], [5.969, 5.571, 10.129], [7.26, 6.163, 2.373], [5.721, 2.62, 9.484], [6.172, 5.395, 7.441], [1.164, 6.77, 4.851], [6.803, 8.075, 9.592], [4.925, 8.636, 7.5], [6.954, 7.655, 5.358], [0.594, 2.262, 1.75], [1.049, 5.309, 2.321], [8.042, 9.995, 7.192], [0.588, 2.938, 7.481], [8.811, 6.411, 10.619], [5.403, 3.508, 4.734], [8.133, 3.238, 4.002], [5.576, 0.101, 1.167], [10.084, 8.882, 4.984], [9.11, 5.822, 5.342], [5.532, 0.811, 6.386], [5.987, 3.375, 1.629], [4.49, 0.101, 9.354], [3.595, 2.491, 1.087], [1.884, 8.46, 7.193], [5.856, 1.338, 3.437], [7.433, 10.489, 10.202], [2.165, 2.394, 9.544], [8.069, 3.196, 10.211], [0.138, 9.826, 2.026], [1.832, 9.73, 4.109], [1.772, 10.381, 9.353], [9.353, 4.028, 1.747], [4.923, 9.578, 4.315], [1.132, 7.581, 0.788], [8.725, 1.418, 1.521], [4.033, 6.636, 5.467], [2.799, 0.233, 6.89], [2.912, 7.533, 2.71], [2.448, 10.584, 1.204], [3.831, 8.351, 9.86], [9.157, 7.485, 7.816], [9.943, 7.283, 2.723], [0.0, 0.017, 7.03], [10.427, 0.865, 4.0], [7.534, 10.567, 4.597], [3.068, 1.473, 3.815]], "Sn": [[9.794, 2.561, 3.146], [6.957, 6.825, 0.525], [2.348, 6.653, 6.591], [0.847, 1.162, 8.435], [6.261, 10.257, 2.984], [9.851, 2.809, 0.11], [5.53, 9.499, 10.475], [3.276, 9.552, 8.243], [1.646, 4.857, 4.155], [8.48, 9.105, 8.88], [4.496, 2.742, 3.013]], "Zn": [[7.677, 6.238, 6.602], [1.35, 9.893, 5.95], [4.858, 1.622, 8.032], [7.061, 4.158, 8.827], [7.445, 4.28, 2.548], [3.127, 0.969, 10.641], [10.196, 7.277, 6.065], [3.89, 0.553, 5.289], [4.166, 7.849, 4.058], [1.013, 9.409, 0.079], [5.161, 6.828, 8.466]], "Zr": [[9.348, 10.751, 5.603], [2.184, 4.05, 8.237], [1.544, 0.495, 2.786], [0.943, 8.146, 3.05]]}}, "structure_relaxed_by_dft": {"cubic_cell_side_angstrom": 10.78, "positions_angstrom": {"In": [[6.241, 9.472, 6.13], [4.776, 3.951, 10.713], [10.28, 5.969, 1.187], [8.248, 7.379, 3.825], [6.861, 1.68, 0.258], [6.865, 2.005, 5.185], [3.198, 7.105, 0.67], [9.736, 3.758, 6.214], [1.935, 3.803, 1.095], [9.084, 10.162, 1.098], [9.902, 5.836, 8.904], [4.614, 4.686, 6.211]], "O": [[5.343, 7.965, 1.121], [0.782, 5.756, 7.666], [2.406, 4.588, 5.977], [0.168, 3.578, 4.483], [8.717, 1.891, 6.185], [3.229, 4.279, 3.021], [3.849, 3.237, 7.62], [3.442, 5.874, 8.071], [10.24, 1.19, 9.87], [8.707, 4.573, 7.815], [3.041, 5.105, 10.652], [7.679, 9.018, 2.212], [9.856, 9.126, 10.246], [0.213, 4.453, 10.334], [5.926, 5.584, 10.133], [7.228, 6.151, 2.384], [5.724, 2.604, 9.464], [6.165, 5.375, 7.437], [1.167, 6.757, 4.839], [6.792, 8.074, 9.582], [4.919, 8.632, 7.495], [6.957, 7.655, 5.36], [0.594, 2.238, 1.737], [1.051, 5.264, 2.303], [8.022, 9.996, 7.179], [0.586, 2.96, 7.492], [8.786, 6.401, 10.622], [5.39, 3.498, 4.739], [8.13, 3.238, 4.003], [5.563, 0.101, 1.168], [10.145, 8.895, 4.996], [9.109, 5.816, 5.332], [5.533, 0.812, 6.373], [5.981, 3.372, 1.614], [4.48, 0.102, 9.343], [3.601, 2.478, 1.084], [1.888, 8.458, 7.18], [5.863, 1.337, 3.429], [7.425, 10.484, 10.184], [2.127, 2.406, 9.575], [8.053, 3.21, 10.214], [0.142, 9.811, 2.024], [1.866, 9.717, 4.096], [1.766, 10.382, 9.348], [9.347, 4.027, 1.75], [4.92, 9.561, 4.298], [1.118, 7.546, 0.771], [8.707, 1.413, 1.529], [4.026, 6.616, 5.441], [2.801, 0.244, 6.883], [2.896, 7.491, 2.689], [2.466, 10.534, 1.213], [3.815, 8.345, 9.849], [9.125, 7.478, 7.806], [9.935, 7.273, 2.732], [0.003, 0.022, 7.036], [10.425, 0.86, 3.995], [7.543, 10.539, 4.578], [3.07, 1.487, 3.806]], "Sn": [[9.786, 2.557, 3.144], [6.938, 6.825, 0.537], [2.347, 6.652, 6.576], [0.837, 1.177, 8.434], [6.264, 10.24, 2.974], [9.832, 2.81, 0.111], [5.514, 9.489, 10.465], [3.266, 9.546, 8.233], [1.666, 4.851, 4.14], [8.467, 9.113, 8.865], [4.505, 2.742, 3.001]], "Zn": [[7.664, 6.226, 6.597], [1.337, 9.877, 5.93], [4.829, 1.619, 8.013], [7.054, 4.128, 8.795], [7.438, 4.267, 2.536], [3.113, 0.957, 10.633], [10.187, 7.278, 6.066], [3.882, 0.555, 5.276], [4.166, 7.829, 4.025], [1.015, 9.38, 0.073], [5.164, 6.823, 8.472]], "Zr": [[9.343, 10.744, 5.599], [2.166, 4.093, 8.28], [1.553, 0.496, 2.777], [0.951, 8.136, 3.06]]}}, "run_times": ["melt and quench on the learned potential PET-MAD-S 1.6 (with VASP's single points, to correct its pressure), 6 runs (97 to 104 atoms): 1,569 to 3,098 s each on 16 vCPUs (Intel Xeon).", "r²SCAN+rVV10 relaxation in VASP, 6 runs (97 to 104 atoms): 648 to 1,482 s each on 16 vCPUs (AMD EPYC, Intel Xeon).", "r²SCAN response to a field in VASP, 4 runs (97 atoms): 1,209 to 1,691 s each on 16 vCPUs (AMD EPYC, Intel Xeon).", "r²SCAN+rVV10 force constants in VASP, 4 runs (97 atoms): 1,680 to 2,163 s each on 16 vCPUs (AMD EPYC, Intel Xeon).", "r²SCAN+rVV10 elastic constants in VASP, 6 runs (97 to 104 atoms): 1,319 to 4,100 s each on 16 vCPUs (AMD EPYC, Intel Xeon).", "HSE06 levels in VASP, 4 runs (97 atoms): 214 to 319 s each on 16 vCPUs (AMD EPYC, Intel Xeon).", "r²SCAN optical spectrum in VASP, 4 runs (97 atoms): 979 to 2,109 s each on 16 vCPUs (AMD EPYC, Intel Xeon)."]}